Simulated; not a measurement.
{"formula": "Ba2YAuO6", "space_group": "Fm-3m", "property": "refractive index and optical absorption", "method": {"name": "r²SCAN by independent particles, moved to HSE06's gap, without excitons, local fields, phonons or spin–orbit coupling", "program": "dft", "known_error": "In our tests on 54 crystals with direct gaps over 1.2 eV, it missed the refractive index measured below the gap by 3% on average, while Abbe numbers were about a quarter too high, and absorption near the edge was often only half the measured."}, "notes": ["If p, d or f levels of Au form a band edge, spin–orbit coupling mixes them, which can brighten a weak or forbidden transition, though not one that parity forbids.", "If this gap lies between the filled and the empty d levels of Au, excitations within that shell can absorb light far below it.", "The onsets share the error of HSE06's gap. In our one test on a compound with trivalent Cu, Ag or Au, the mixed-valent AgO, HSE06's gap was a few tenths of an eV narrower than the measured one, though it often overstates other metals' gaps between d levels.", "The remaining notes are on the crystal's structure and ground state.", "In our tests on compounds of Rh, Ir, Pd, Pt or Au with oxygen or a halogen, the gap in r²SCAN was typically 30 to 50% narrower than HSE06's, which may itself be too wide."], "caution": "Some of these results are doubtful; see the notes after them.", "structure": {"cell": {"a": 8.388}, "sites": [["Ba", "8c", 0.25, 0.25, 0.25], ["Y", "4a", 0, 0, 0], ["Au", "4b", 0.5, 0.5, 0.5], ["O", "24e", 0.2622, 0, 0]], "relaxed_in": "r²SCAN", "starting_structure": "a calculated one from the Open Quantum Materials Database"}, "values": {"refractive_index_at_long_wavelengths": 2.23, "electronic_permittivity": 4.96, "refractive_index_at_589_nm": 2.32, "abbe_number": 17, "onset_of_direct_absorption_at_1_per_μm_eV": 3.52, "onset_above_band_gap_eV": 0.13, "onset_of_direct_absorption_at_10_per_μm_eV": 3.86, "direct_absorption_at_589_nm_per_μm": 0, "efficiency_of_an_ideal_solar_cell_0.5_μm_thick_by_direct_absorption_percent": 1.2}, "ground_state": {"method": "r²SCAN", "program": "dft", "energy_above_hull_meV_per_atom": 0, "magnetic_order": "none"}, "notes_on_the_results": {"notes": ["Every transition is moved up by 1.25 eV, which makes the least direct gap 3.39 eV, as in HSE06. That is also its band gap.", "The transition across r²SCAN's least direct gap, at X, is forbidden or nearly so: its Kane energy 2|p|²/m is under 0.01 eV. The first transition at that point whose mean Kane energy is 1 eV or more lies 0.79 eV higher.", "Up to 10 eV, the mean ε₂, smoothed, has peaks of 5.8 at 4.3 eV, 6.1 at 5.2 eV, 7.2 at 6.2 eV and 5.8 at 8.9 eV.", "Spin–orbit coupling, which is left out, narrows the least direct gap by 0.07 eV, and may move the onsets by as much.", "In hindsight, the test on AgO probably shows no error of HSE06's."]}, "run_times": {"this_property": ["HSE06 single point (10 atoms, 4×4×4 k-mesh): 9 s on 16 vCPUs (AMD EPYC).", "r²SCAN single point with independent-particle optics, 2 runs (10 atoms, 5×5×5 k-mesh): 7 s (1 k-point for the optics, 31 empty bands) and 65 s (47 empty bands) on 4 vCPUs (AMD EPYC).", "Together these used 7.2 vCPU-minutes."]}}